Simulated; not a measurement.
{"formula": "ZnSnAs2", "space_group": "P-4m2", "property": "orbital make-up of the electronic states", "method": {"name": "r²SCAN+rVV10, with Löwdin's projections of the states", "program": "our DFT code", "known_error": "In our tests on 61 crystals, our DFT code and VASP agreed within 0.05 eV on a centre and 1 point on a share nine times in ten, but another choice of orbitals often changes a share by 10 to 60% of itself, and typically moves a centre by 0.1 eV, or by 0.3 for an early metal's d and 0.7 for a metal's p."}, "notes": ["Our DFT code projects the states on free atoms' orbitals, made orthogonal by Löwdin's method, and our own script averages over energy, so counts and shares are approximate.", "A shell's centre is the mean energy of the middle 80% of its filled states, over all its element's atoms, and its marks are the means around their 10% and 90% points. Its count includes its share of the bonds, so a formally empty shell has one too.", "In our tests against measurement (in arXiv:1505.05245 and arXiv:2007.11150), r²SCAN put the d states of Zn and Cd 1.6 to 3.2 eV too high.", "Energies are from the valence-band top, and states are counted down to −17 eV. A shell may have gaps between its marks, so its centre is a mean and needn't be a level. Weight in a distant band can pull a mark far out, and the centre too.", "The shares of the highest filled and the lowest empty state are means over any states that are degenerate with them. Those within 0.3 eV can differ, since a flatter band nearby can outweigh that state.", "The rest of the states lies in shells that aren't named, such as most elements' outer s, or in no orbital, as between the atoms. Most metals' empty p shells aren't projected on, so their neighbours' counts and shares take in part of that weight.", "These states are calculated without spin–orbit coupling, which would split Sn 5p.", "The remaining notes are on the crystal's structure and ground state.", "The ground state's two gaps alone don't show whether spin–orbit coupling has inverted the bands."], "caution": "Some of these results are doubtful; see the notes after them.", "structure": {"cell": {"a": 4.143, "c": 5.81}, "sites": [["Zn", "1a", 0, 0, 0], ["Sn", "1c", 0.5, 0.5, 0.5], ["As", "2g", 0, 0.5, 0.2244]], "relaxed_in": "r²SCAN+rVV10", "starting_structure": "a calculated one from the Materials Project"}, "values": {"filled_shells": {"Zn 3d": {"electrons_per_atom": 10.0, "centre_eV": -7.03, "lower_mark_eV": -7.3, "upper_mark_eV": -6.6}, "Sn 5s": {"electrons_per_atom": 1.3, "centre_eV": -8.16, "lower_mark_eV": -12.2, "upper_mark_eV": -5.1}, "Sn 5p": {"electrons_per_atom": 2.2, "centre_eV": null, "lower_mark_eV": null, "upper_mark_eV": -1.8}, "As 4s": {"electrons_per_atom": 1.7, "centre_eV": -10.97, "lower_mark_eV": -12.3, "upper_mark_eV": -5.3}, "As 4p": {"electrons_per_atom": 4.0, "centre_eV": -2.91, "lower_mark_eV": -6.5, "upper_mark_eV": -1.0}}, "shares_within_0.3_eV_of_the_valence_band_top_percent": {"As 4p": 86, "Sn 5p": 6, "Zn 3d": 3, "As 4s": 1, "the rest": 4}, "shares_within_0.3_eV_of_the_conduction_band_bottom_percent": {"As 4p": 37, "Sn 5s": 32, "As 4s": 16, "Sn 5p": 7, "the rest": 7}, "shares_of_the_highest_filled_state_percent": {"As 4p": 91, "Zn 3d": 3, "Sn 5p": 3, "the rest": 3}, "shares_of_the_lowest_empty_state_percent": {"Sn 5s": 33, "As 4s": 27, "As 4p": 25, "the rest": 15}}, "ground_state": {"method": "r²SCAN+rVV10", "program": "our DFT code", "energy_above_hull_meV_per_atom": 0, "magnetic_order": "none"}, "notes_on_the_results": {"notes": ["Part of Sn 5p lies far down, among the s bands, which pull its lower mark down to −11.4 eV, and can pull its centre too, which comes out at −4.51 eV, so neither is given as a value.", "At the conduction-band bottom the band is so light that few k-points lie near it, so the shares within 0.3 eV of it may be off by 10 points.", "The remaining notes are on the crystal's structure and ground state.", "In r²SCAN+rVV10, a gap as narrow as this crystal's is often half the real one, or less."]}, "run_times": {"this_property": ["Our DFT code, r²SCAN+rVV10 single point with density of states (4 atoms, 245 k-points, 1,960-point k-mesh for the density of states): 21 s on 4 vCPUs (AMD EPYC)."]}}